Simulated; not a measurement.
{"formula": "CaBi2O4", "space_group": "C2/c", "property": "point defect", "of": {"defect": "N on O's site", "site": ["O", "8f", 0.2239, 0.1844, 0.1595]}, "method": {"name": "HSE06 supercell at one k-point, with the atoms held where r²SCAN left them after a search in PBEsol, and corrected for its size", "program": "VASP 6.6.1, with our DFT code for the band gap and the permittivities, and pydefect 0.10.1 for the correction", "known_error": "Only two deep acceptors' levels were checked, which were 0.06 and 0.13 eV deeper than measured."}, "notes": ["Only the nearest neighbours are listed, so longer bonds may be left out.", "In such a compound of Bi, HSE06's gap may be too wide as well as too narrow, and the levels' depths err with it.", "The remaining notes are on the crystal's structure and ground state.", "With spin–orbit coupling a gap in r²SCAN is usually too narrow, so it needn't be nearer the real one than the gap without."], "caution": "The crystal's structure or ground state is in some doubt; see the notes after the results.", "structure": {"cell": {"a": 16.814, "b": 11.64, "c": 12.342, "beta": 125.02}, "sites": [["Ca", "8f", 0.0469, 0.1007, 0.4188], ["Ca", "8f", 0.2066, 0.2129, 0.3365], ["Bi", "8f", 0.0624, 0.4065, 0.4395], ["Bi", "8f", 0.0844, 0.26, 0.9888], ["Bi", "8f", 0.1472, 0.0976, 0.7683], ["Bi", "8f", 0.1911, 0.4618, 0.7844], ["O", "8f", 0.004, 0.1069, 0.9242], ["O", "8f", 0.0597, 0.3657, 0.6054], ["O", "8f", 0.0644, 0.2834, 0.1392], ["O", "8f", 0.1019, 0.062, 0.2844], ["O", "8f", 0.1452, 0.2722, 0.4532], ["O", "8f", 0.1873, 0.0826, 0.6356], ["O", "8f", 0.2002, 0.4899, 0.6216], ["O", "8f", 0.2239, 0.1844, 0.1595]], "relaxed_in": "r²SCAN", "starting_structure": "a calculated one from the Materials Project"}, "values": {"host_band_gap_eV": 3.67, "stable_charges": [1, 0, -1], "transition_levels": [{"charges": "+1/0", "above_valence_band_eV": 1.17, "below_conduction_band_eV": 2.5}, {"charges": "0/-1", "above_valence_band_eV": 1.61, "below_conduction_band_eV": 2.06}]}, "ground_state": {"method": "r²SCAN", "program": "our DFT code", "energy_above_hull_meV_per_atom": 0, "magnetic_order": "none"}, "notes_on_the_results": {"notes": ["Charges from +1 to −1 were calculated, in a supercell of 56 atoms whose images lie 10.2 Å apart. There, at one mean-value k-point, away from Γ, VASP relaxed nine defect structures with PBEsol, and then, with r²SCAN, the best at each charge that the defect held. A relaxation stops, often at its first step in the second functional, once it is predicted to gain under 4 meV more in the first or 8 meV in the second, and that gain is counted. One that runs out of steps may have up to 50 meV left. The size correction (after Kumagai and Oba) uses a static permittivity of 8 to 23 by axis. Of three sites it is on the one that is lowest at a charge of −1, by 0.18 and 0.97 eV in PBEsol. Its other charges were started only there, and on another site its levels may differ. Of the eight sites that O has, only three were calculated.", "VASP then ran HSE06 on four of the defect's structures and on the perfect cell, with the atoms held. Those are the states that were stable in r²SCAN or might become so, and the hybrid hasn't tested any other charge. The valence-band top is the perfect cell's highest level, moved by r²SCAN's step from its k-point to the true top, and the gap of 3.7 eV is HSE06's by our DFT code. These values leave out spin–orbit coupling, which narrows the ground state's gap by 0.12 eV.", "As the Fermi level rises through the gap, the defect's charge goes from +1 to 0, then −1. (+1/0) lies 1.17 eV above the valence-band top and 2.50 eV below the conduction-band bottom. (0/−1) lies 1.61 eV above the valence-band top and 2.06 eV below the conduction-band bottom.", "Counting from the valence-band top, the study from r²SCAN's energies, in the same gap, has (+1/0) at 1.04 eV; (0/−1) at 1.58 eV.", "At a charge of −1, it has 2 Bi at 2.09 to 2.15 Å and 1 Ca at 2.47 Å, where O had 2 Bi at 2.07 to 2.24 Å and 1 Ca at 2.39 Å. At a charge of 0, with one unpaired electron and 64% of the atoms' spin on one N, it has 2 Bi at 2.16 to 2.31 Å and 1 Ca at 2.49 Å, where O had 2 Bi at 2.07 to 2.24 Å and 1 Ca at 2.39 Å, and lies 0.3 Å off the site. At a charge of +1, it has 3 Bi at 2.13 to 2.57 Å and 1 Ca at 2.72 Å, where O had 2 Bi at 2.07 to 2.24 Å and 1 Ca at 2.39 Å, and lies 0.8 Å off the site, and one O atom has moved 0.9 Å towards the defect's site.", "The remaining notes are on the crystal's structure and ground state.", "Learned potentials relaxed some other structures of this formula and put them higher, and DFT didn't calculate them, so one may still be lower.", "The ground state's band edges weren't searched for again with spin–orbit coupling, so its gap with that may be too wide.", "Without spin–orbit coupling, a wide gap in r²SCAN of an oxide of Bi is typically within about 10% of the measured edge of absorption."]}, "run_times": {"this_property": ["Our DFT code, r²SCAN single point (56 atoms, 12 k-points): 10 s on 16 vCPUs (AMD EPYC).", "Our DFT code, HSE06 single point with band energies (56 atoms, 9 k-points, bands at 1 k-point): 4.9 min on 32 vCPUs (AMD EPYC).", "Our DFT code, r²SCAN single point with band energies (56 atoms, 3×3×3 k-mesh, bands at 4 k-points): 23 s on 16 vCPUs (AMD EPYC).", "Our DFT code, r²SCAN DFPT Γ-point phonons, permittivity and Born charges with their ground state (56 atoms, 12 k-points, further k-points of its own for the field's response): 6.2 min on 16 vCPUs (AMD EPYC).", "pydefect, finite-size charge corrections, 16 runs: 2 to 4 s each on 4 vCPUs, summing to 42 s.", "Its runs, timed or not, include those on the perfect crystal, and the semilocal search for the defect's structures."]}}